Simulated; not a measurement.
{"what": "One Ar atom of 25 eV hits bare TiN(100), after adding 22.4 O per nm² (which has made a sheet of oxide over buried N₂), along the normal, as an ion from a plasma would", "aimed_at": "point 1 of an evenly scattered sequence", "series": "Other records change one of the energy, the projectile, the angle, the aim and the surface.", "method": "Born–Oppenheimer dynamics on r²SCAN forces from plane-wave PAW DFT in VASP, at a cutoff of 400 eV, with the PAW files Ti_sv_GW, N_GW_new, O_GW_new and Ar_GW, the Γ point, Gaussian smearing of 0.2 eV and no dipole correction. Our script moved the atoms by velocity Verlet, with a varying time step. The slab was relaxed in r²SCAN, to forces of 0.03 eV/Å, and starts at rest, with no thermal or zero-point motion. The Ar arrives as a neutral atom with 25 eV far from the surface, and stands for an ion that has been neutralised on its way in. The atoms at the slab's back are on weak springs, with friction and a mass of at least 16 daltons, so that they take up the shock as a deep solid would. Atoms over 5.3 Å to the side of the first contact have a weaker friction, which takes up what would have spread sideways, unless the projectile has touched them or they're off their sites. Spin-polarised states are tried as atoms come loose, but only for H and for those with two or more unpaired electrons when free, and not always for fast ones, which can be taken out from 1 Å beyond a bond's length. If a trial's state is lower, and the atom or group that gains the moment is loose, that gets the difference back as motion, having been pulled back by too high a state. Otherwise the difference is lost. Whatever comes clear of the slab is taken out of the cell, and its energy is corrected for the rest of its way by calculating it and the slab apart. The run ends 60 fs after the last atom had 1 eV or was on its way out, or at a limit of time or steps. It goes on for up to 510 fs after the hardest collision while a halogen, or a projectile heavier than He, is driven in and most of the energy is potential, since it may then rebound. If a bond has changed, an atom other than H is over 2 Å from its place, or the slab has gained or lost an atom, it's then relaxed with its back held, which is a sudden quench.", "surface": "The slab was cut from the bulk crystal, with 4 atomic layers. The lowest 2 are held at the bulk's places. The modified layer is the lowest of 20,412 structures that a search on learned potentials tried, of which r²SCAN+rVV10 in our DFT code relaxed and ranked the best. It needn't be the form that a plasma leaves. For this impact it was repeated sideways, to 2.5 times the area. The cell is Ti₈₀N₈₀O₄₀, over 178 Å², and 10.2 Å thick. Here only 40 atoms count as its back, and the rest are free. The O has turned the top layer's Ti into a sheet of oxide, and all of that layer's N lies beneath it as 10 N₂ molecules, 1.8 to 2.9 Å down. So the impact meets that oxide, and not TiN.", "known_errors": "This is one trajectory, and no yield or mean. The first collision changes smoothly with the aim and the energy, but what leaves and what damage stays can change wholly with a shift of a few tenths of an Å, as a real surface's vibrations would bring. The surface is undamaged, where one under a plasma is soon disordered. The electrons stay in their ground state, so an ion's neutralisation energy and any heating of the electrons are left out. Along the part of its path that lies no more than 1 Å outside the slab, Lindhard and Scharff's formula puts the projectile's loss to them at 1.6 eV (6% of its energy), which is only a rough guide for so slow an atom. The usual cells' sizes and frictions were tested with the learned potential NEP89 and a ZBL repulsion, on 780 impacts of Ar at 25 to 75 eV on 13 surfaces, against cells of about 800 to 1,500 atoms, which for the amorphous ones were wider but no deeper. The projectile's fate was the same in 97%, and the energy that it kept differed by a mean 0.4% of the impact's. Where either cell lost an atom off its top, both lost as many in about 70%. The counts of broken bonds differed by 28% of their mean. This sort of impact hasn't been checked against measurements.", "depths": "Depths count down from the host's top, which is the highest atom of its own elements in the slab at rest, outside any loose molecule, and are negative above that. Bonds are judged by distance.", "first_atoms_near_the_line_of_flight_in_r²SCAN": [{"atom": "O", "depth_Å": 0.6, "off_the_line_by_Å": 0.89, "bonded_to": "3 Ti", "its_shortest_bond_Å": 1.9, "Bader_charge_e": -1.21}, {"atom": "Ti", "depth_Å": 1.09, "off_the_line_by_Å": 1.2, "bonded_to": "5 O", "its_shortest_bond_Å": 1.73, "Bader_charge_e": 2.22}, {"atom": "O", "depth_Å": 2.82, "off_the_line_by_Å": 1.2, "bonded_to": "2 Ti", "its_shortest_bond_Å": 1.73, "Bader_charge_e": -1.04}, {"atom": "Ti", "depth_Å": 4.72, "off_the_line_by_Å": 1.21, "bonded_to": "5 N and 1 O", "its_shortest_bond_Å": 1.9, "Bader_charge_e": 2.03}], "the_trajectory_in_r²SCAN": {"fs": 318, "steps": 142, "the_projectile's_greatest_depth_Å": -0.06, "its_closest_approaches_Å": {"N": 2.88, "O": 1.77, "Ti": 1.7}, "what_came_clear": [{"what": "Ar", "through": "the top", "clear_after_fs": 261, "kinetic_energy_far_away_eV": 1.7, "degrees_from_the_normal": 30, "turned_by_degrees": 150, "cost_of_the_rest_of_its_way_when_taken_out_eV": 0.02}], "greatest_kinetic_energy_of_one_of_the_slab's_atoms_eV": {"Ti": {"in_the_trajectory": 6.8, "from_a_head-on_collision_of_two_free_atoms": 24.8}, "N": {"in_the_trajectory": 1.61, "from_a_head-on_collision_of_two_free_atoms": 19.22}, "O": {"in_the_trajectory": 6.17, "from_a_head-on_collision_of_two_free_atoms": 20.42}}, "where_the_energy_is_at_the_end_eV": {"the_motion_of_all_that_left": 1.7, "the_motion_of_all_that_stayed": 6.45, "potential_energy": 8.48, "taken_up_by_friction": 8.37, "lost_by_the_total's_error": 0.0}, "some_steps": {"columns": ["fs", "the projectile's depth, Å", "its kinetic energy, eV", "its nearest atom, Å", "the slab's kinetic energy, eV", "the potential energy, eV"], "rows": [[1.2, -3.68, 25.02, "O 3.39", 0.0, -0.02], [7.1, -3.03, 24.95, "O 2.91", 0.0, 0.03], [13.0, -2.38, 24.59, "O 2.51", 0.01, 0.35], [19.0, -1.74, 23.44, "O 2.27", 0.08, 1.44], [25.0, -1.11, 20.0, "O 1.98", 0.55, 4.42], [33.0, -0.44, 9.89, "O 1.80", 4.92, 10.14], [37.6, -0.19, 3.4, "Ti 1.70", 8.49, 13.09], [58.5, -0.15, 0.78, "Ti 2.34", 11.87, 12.33], [117.4, -1.19, 1.48, "Ti 2.90", 7.58, 15.09], [162.9, -2.23, 1.71, "O 3.07", 10.14, 10.69], [206.3, -3.31, 1.74, "O 3.50", 9.65, 9.54], [249.5, -4.39, 1.72, "O 3.88", 9.31, 8.34], [290.4, null, null, null, 7.57, 8.58]]}}, "the_hardest_collision": {"about": "The step with the greatest force on the projectile, before anything had left. Its potential energy counts from the slab at rest and the projectile far away, and is a single point in each method on r²SCAN's structures. ", "fs": 37.6, "depth_Å": -0.19, "nearest_atom": "Ti", "distance_Å": 1.7, "r²SCAN_force_eV_per_Å": 29.5, "the_projectile's_kinetic_energy_eV": 3.4, "potential_energy_eV": {"r²SCAN": 13.08, "r²SCAN+rVV10": 12.84, "PBEsol": 12.18, "RPBE": 13.83}, "the_methods'_spread": "1.65 eV, which is 7% of the impact's energy"}, "afterwards": {"about": "The slab was relaxed in r²SCAN to forces of 0.05 eV/Å, which can leave a few tenths of an eV of strain. The lasting energy is that of this slab, and of each atom or group that was taken out, relaxed and at rest, over the untouched slab's and the free projectile's. The other methods' are single points on r²SCAN's structures. One k-point couples the damage to its periodic images, so each method's value includes -0.14 eV, by which a shifted 2×2 mesh changes r²SCAN's on the same structures.", "lasting_energy_eV (negative is downhill)": {"r²SCAN": -0.2, "r²SCAN+rVV10": -0.03, "PBEsol": 0.22, "RPBE": -1.1}, "methods_on_its_sign": "they disagree", "starting_places_with_no_like_atom_within_1_Å": "1 Ti", "the_furthest_moves_of_over_1_Å": ["Ti from -1.16 0.29 -1.09 to -3.12 0.41 -2.66"]}, "starting_structure": {"about": "36 atoms at and beneath the first contact, relaxed in r²SCAN. All places are in Cartesian Å, with x and y from the aim, and z from the host's top. The line of flight crosses x = y = 0 at z = 3.00.", "cell": [[-4.224, -12.673, 0.0], [12.673, -4.224, 0.0], [0.0, 0.0, 24.2]], "atoms": ["O 0.99 -1.84 1.00", "O 3.09 0.27 1.01", "O -3.24 2.38 1.01", "O -1.13 -3.96 1.01", "O -1.13 4.49 1.01", "Ti 2.02 -0.76 0.00", "Ti -2.21 3.46 0.00", "Ti -0.10 -2.87 -0.02", "Ti 4.13 1.35 -0.02", "Ti -4.32 1.35 -0.02", "O -1.40 -1.59 -0.54", "O 2.83 2.64 -0.54", "O 0.73 0.51 -0.60", "O -3.05 0.06 -0.61", "O 1.17 -4.16 -0.61", "O 1.17 4.29 -0.61", "O -0.95 2.18 -0.63", "O 3.28 -2.04 -0.63", "Ti -1.16 0.29 -1.09", "Ti 0.95 2.40 -1.09", "Ti -3.27 -1.83 -1.09", "Ti 3.06 -3.94 -1.09", "N 0.88 -1.87 -1.80", "N 3.10 0.34 -1.80", "N -1.13 -3.88 -1.80", "N -3.34 2.36 -1.80", "N -1.13 4.57 -1.80", "O -1.16 0.27 -2.82", "O 0.96 2.40 -2.82", "O -3.26 -1.83 -2.82", "N 0.91 -1.85 -2.95", "N 3.08 0.32 -2.95", "N -1.14 -3.91 -2.95", "N -3.32 2.37 -2.95", "Ti -1.17 0.29 -4.72", "N 0.91 0.32 -4.98"]}, "run_times": ["r²SCAN relaxation in VASP, 4 runs (200 atoms): 7,058 to 10,263 s each on 32 vCPUs (AMD EPYC, Intel Xeon).", "single points of a free atom or molecule in VASP, in several spin states (r²SCAN) (1 atoms): 32 s on 16 vCPUs (AMD EPYC).", "a leg of a r²SCAN trajectory in VASP, 5 runs (201 atoms): 9,829 to 12,377 s each on 32 vCPUs (AMD EPYC, Intel Xeon).", "r²SCAN relaxation in VASP, after an impact, 2 runs (200 atoms): 1,580 to 14,866 s each on 32 vCPUs (AMD EPYC, Intel Xeon).", "single points in VASP (r²SCAN, r²SCAN+rVV10, PBEsol, RPBE), 3 runs (200 to 201 atoms): 1,304 to 3,847 s each on 32 vCPUs (Intel Xeon).", "single points of a free atom or molecule in VASP, in several spin states (r²SCAN, r²SCAN+rVV10, PBEsol, RPBE) (1 atoms): 54 s on 16 vCPUs (AMD EPYC).", "single point in VASP (r²SCAN), 2 runs (200 atoms): 3,533 to 6,233 s each on 32 vCPUs (AMD EPYC).", "r²SCAN single point in VASP, with Bader's charges by critic2 (200 atoms): 1,871 s on 32 vCPUs (AMD EPYC)."]}